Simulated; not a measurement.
{"formula": "Y5Ag2Bi", "space_group": "I4/mcm", "property": "electric field gradients and quadrupole couplings", "method": {"name": "r²SCAN", "program": "dft", "known_error": "In our tests on 74 crystals, 83 quadrupole couplings of various elements lay typically 10% from the measured ones, and within 25% four times in five, though small ones can be far off."}, "notes": ["The gradients are for atoms at rest. Vzz is the tensor's principal value of largest size. A coupling is the size of eQVzz/h, for the isotope's tabulated quadrupole moment Q (Stone, IAEA, INDC(NDS)-0833, 2021, and for Bi arXiv:2503.19488). A site's number counts its element's sites in the structure's order. The gradients are calculated with harder PAW data than usual, which can change the gradients at elements other than Bi by about a tenth.", "Spin–orbit coupling is left out, which can move the gradients at and beside Bi. In our tests it moved some heavy elements' by next to nothing, and Bi's in Bi₂Se₃ by over half."], "caution": "Some of these results are doubtful; see the notes after them.", "values": {"sites": {"Y1": {"Vzz_1e21_V_per_m2": 6.5, "asymmetry": 0.0}, "Y2": {"Vzz_1e21_V_per_m2": -2.49, "asymmetry": 0.62}, "Ag": {"Vzz_1e21_V_per_m2": 4.56, "asymmetry": 0.58}, "Bi": {"Vzz_1e21_V_per_m2": -11.5, "asymmetry": 0.0, "Vzz_axis": "along c (towards a neighbouring Y)", "isotope": "209Bi", "quadrupole_coupling_size_MHz": 118, "highest_NQR_line_MHz": 19.6}}}, "structure": {"cell": {"a": 8.164, "c": 13.193}, "sites": [["Y", "4c", 0, 0, 0], ["Y", "16l", 0.1539, 0.6539, 0.1446], ["Ag", "8h", 0.365, 0.865, 0], ["Bi", "4a", 0, 0, 0.25]], "relaxed_in": "r²SCAN", "starting_structure": "a calculated one from the Alexandria database"}, "ground_state": {"method": "r²SCAN", "program": "dft", "energy_above_hull_meV_per_atom": 10, "magnetic_order": "none"}, "notes_on_the_results": {"notes": ["By Löwdin's projections, Bi's p orbital along the axis of Vzz holds 1.32 electrons, and the two across it 1.30 each on average. These counts move charge from anions to cations, so they compare only between sites with like neighbours, and to about 0.03 electron. In our tests an imbalance of under 0.2 electron followed the gradient poorly.", "At Y1, Y2 and Ag, a coarser mesh of k-points may change the gradient by up to a quarter, or by 0.04 × 10²¹ V/m² where it is small."]}, "run_times": {"this_property": ["r²SCAN single point with electric field gradients (16 atoms, 432 k-points, 800 eV cutoff): 39 s on 16 vCPUs (AMD EPYC).", "r²SCAN single point with electric field gradients (16 atoms, 200 k-points, 800 eV cutoff): 81 s on 4 vCPUs (AMD EPYC).", "r²SCAN single point (16 atoms, 200 k-points): 39 s on 4 vCPUs (AMD EPYC).", "Together these used 18 vCPU-minutes."]}}